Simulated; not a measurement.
{"formula": "SrZrO3", "space_group": "Cmcm", "property": "band gap under pressure", "method": {"name": "r²SCAN, from cells of slightly less and more volume with the shape and atoms relaxed, at 0 K", "program": "dft", "known_error": "In our tests of r²SCAN on nine mostly stiff crystals without moments, the gap's dE/d ln V was on average 1.0 eV from the measured one and its dE/dP 7 meV per GPa, though a soft crystal's error per GPa can be many times that."}, "notes": ["The remaining notes are on the crystal's structure and ground state.", "A real form can lie above another if it is made at high pressure or temperature. DFT can also misrank two forms, as r²SCAN puts rutile above anatase, and hcp Co above bcc.", "The gap in r²SCAN is typically 20 to 30% too narrow, by our tests."], "caution": "Some of these results are doubtful; see the notes after them.", "values": {"gap_slope_with_pressure_meV_per_GPa": 19.2, "gap_slope_with_log_volume_eV": -3.06, "least_direct_gap_slope_with_log_volume_eV": -3.14, "hydrostatic_bulk_modulus_GPa": 160}, "measured": ["Measured on SrZrO3 (Pnma): bulk modulus 157 GPa (powder, quoted from McKnight et al. and Knight and Bull)."], "structure": {"cell": {"a": 8.176, "b": 8.267, "c": 8.24}, "sites": [["Sr", "4c", 0, 0.0062, 0.25], ["Sr", "4c", 0, 0.5115, 0.25], ["Zr", "8d", 0.25, 0.25, 0], ["O", "8e", 0.2091, 0, 0], ["O", "8f", 0, 0.2879, 0.0446], ["O", "8g", 0.2033, 0.7453, 0.25]], "relaxed_in": "r²SCAN", "starting_structure": "a calculated one from the Materials Project"}, "ground_state": {"method": "r²SCAN", "program": "dft", "energy_above_hull_meV_per_atom": 7, "band_gap_eV": 4.1, "magnetic_order": "none"}, "notes_on_the_results": {"notes": ["With 2% less and more volume (steps of 0.02 in ln V), and the shape and atoms relaxed, the pressure changes by +3.32 and −3.06 GPa, which is a bulk modulus of 160 GPa. Each 1% of volume changes a by 0.38%, b by 0.30% and c by 0.32%.", "The r²SCAN gap changes by +62 meV when squeezed and by −61 meV when stretched, so dE/d ln V is −3.06 eV and dE/dP is 19.2 meV per GPa.", "The least direct gap changes by +64 meV when squeezed and by −62 meV when stretched, so its dE/d ln V is −3.14 eV and its dE/dP is 19.7 meV per GPa.", "A small strain leads to a lower energy, so the structure may be unstable, and these results are for it with its symmetry kept.", "The remaining notes are on the crystal's structure and ground state.", "The crystal lies 7 meV per atom above another structure of this formula, a measured one (COD 1528398) in space group Pnma."]}, "run_times": {"this_property": ["r²SCAN relaxation in a fixed cell, 6 runs (20 atoms, 150 k-points): from 10 s (1 step) to 67 s (6 steps) on 16 vCPUs, summing to 3.3 min.", "r²SCAN single point with band energies, 3 runs (20 atoms, 32 k-points, bands at 42 k-points): 11 to 13 s each on 16 vCPUs (AMD EPYC), summing to 35 s.", "Together these used 62 vCPU-minutes."]}}